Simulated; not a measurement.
{"material": "PdCoO₂ on InGaAs₂(001)", "family": "semiconductors under one contact", "design": {"semiconductor": "InGaAs2", "face": "(001)", "contact": "PdCoO2"}, "name": "PdCoO₂ on InGaAs₂(001)", "semiconductor": "InGaAs2", "semiconductor_face": "(001)", "contact": "PdCoO2", "contact_structure": "delafossite", "contact_space_group": "R-3m", "spin": "none, so any magnetic order is left out", "terminating_element": null, "segregated_element": null, "method": "Periodic cells of alternating semiconductor and contact, each with two interfaces and its own orientation of the contact, which takes the strain. The learned potential PET-MAD chose each cell's endings and arrangement. Our DFT code then relaxed all but the semiconductor's middle in r²SCAN (PAW, 480 eV). A barrier joins r²SCAN's Fermi level to the bulk's HSE06 band edges through the electrostatic potential in that middle, with spin–orbit coupling in the valence edge. It and the interface energy are means of the cell's two interfaces. The interface energy is against the bulk semiconductor and the strained contact, whose strain energy is the learned potential's, at the chemical potentials given, which are in the middle of any range that is left free, and against the pure element for any added atoms. That with no reservoir has each cell at the potentials that favour it least, of those that the two crystals allow with the difference between the two mixed elements held as given. A relaxation has settled once its forces are under 0.12 eV/Å and the next step promises under 0.03 eV, or once they are under 0.35 eV/Å and two steps have gained under 0.03 eV.", "check_against_measurements": {"summary": "The calculated electron barriers were compared with 84 published values, for cleanly laid metals and a few silicides on 16 semiconductors, and their difference between two semiconductors under one contact was 0.42 eV off (root mean square), or 0.38 eV without two partly finished cases. Diamond, SiC, GaN and ZnO were then set aside, as their barriers had been 0.6 to 1.2 eV off in separate checks of changing the contact, and on the other eleven it was 0.30 eV off, against 0.58 eV for predicting none, with barriers that were 0.16 eV too low on average, and nearly 0.4 eV on ZnS, ZnTe and CdTe. The difference between two contacts on one III–V crystal was worse than predicting none, and so was that between two nitrides or other such compounds on Si or Ge. On Ge, counting a later comparison, six of the seven contacts that were calculated under 0.35 eV measure 0.49 to 0.60. The ordered alloys, InAs, GaSb, AlSb, AlP, BP, BAs, BeTe, CdSe, the polar faces of CdS, compound contacts on any of these but Si and Ge, hole barriers, interface energies and the effect of changing the face are unchecked.", "properties": {"electron barrier": {"bar": "missed, with an error in a change of 0.42 eV, against a bar of 0.40 and 1.50 for predicting no change, once two partly finished cases are counted", "least_change_taken_as_resolved": "0.45 eV"}}, "failed": {"a barrier's change between two contacts on one III–V crystal": "an error in a change of 0.22 eV, against a bar of 0.40 and 0.17 for predicting no change", "a barrier's change between two nitrides or other such compounds on Si or Ge": "an error in a change of 0.36 eV, against a bar of 0.40 and 0.26 for predicting no change"}}, "notes": ["arsenic's chemical potential is against its layers as r²SCAN relaxed them, which lie much further apart than in grey arsenic", "every interface is clean and at 0 K; the search lets the outer 3 to 4 Å of each crystal mix, which for a reactive metal can take up most or all of the contact, as that may be only 11 Å thick", "the search is short and can miss the lowest arrangement, and the barriers have no image lowering or band bending", "the k-mesh is shifted to leave out the zone's centre, so states at a band's very edge aren't sampled; a negative barrier means that the Fermi level lies in the band, and its size is rough", "VASP supplied the band edges' small steps from the k-mesh to the true extrema, and the spin–orbit shift", "the two mixed elements' chemical potentials differ as the energies of formation of InAs and GaAs do, or as nearly as the contact allows", "InGaAs₂ is an ordered crystal, which stands for the alloy with equal parts"], "caution": "Some of these results are doubtful; see the notes after them.", "electron_barrier_eV": -0.49, "hole_barrier_eV": 1.0, "hse06_band_gap_eV": 0.52, "interface_energy_J_per_m2": -1.59, "interface_energy_with_no_reservoir_J_per_m2": 0.53, "values_are": "means over the cells", "cells_without_a_result": 0, "barrier_standard_error_eV": 0.1, "barrier_standard_error_is": "from the 0.14 eV by which such a contact's cells usually scatter", "chemical_potentials_against_the_elements_eV": {"In": -0.36, "Ga": -0.49, "As": -0.36, "Pd": -1.44, "Co": -1.44, "O": -0.72}, "cells": [{"contact_face": "(0001)", "contact_strains_percent": [1.9, -2.0], "area_angstrom2": 103.5, "formula": "As48Co45Ga24In31O93Pd30", "electron_barrier_eV": -0.5, "hole_barrier_eV": 1.02, "interface_energy_J_per_m2": -1.63, "rough_electron_barriers_at_the_semiconductors_upper_and_lower_faces_from_the_field_in_its_middle_eV": [-0.6, -0.39], "k_mesh": [4, 2, 1], "largest_force_eV_per_angstrom": 0.072, "relaxation_settled": true, "thickest_mixed_layer_angstrom": 1.9, "contact_atoms": 168, "contact_atoms_over_3.6_angstrom_from_the_semiconductors": 107, "structure_from_the_learned_potential": {"lattice_angstrom": [[-8.308, 0.0, 0.0], [-4.154, -12.462, 0.0], [-3.005, 0.393, 41.207]], "species": ["O", "O", "O", "O", "O", "O", "O", "O", "O", "O", "O", "O", "O", "O", "O", "Co", "Co", "Co", "Co", "Co", "Co", "Co", "Co", "Co", "Co", "Co", "Co", "Co", "Co", "Co", "O", "O", "O", "O", "O", "O", "O", "O", "O", "O", "O", "O", "O", "O", "O", "In", "In", "In", "In", "In", "In", "In", "O", "As", "As", "As", "As", "As", "As", "Ga", "Ga", "Ga", "Ga", "Ga", "Ga", "As", "As", "As", "As", "As", "As", "In", "In", "In", "In", "In", "In", "As", "As", "As", "As", "As", "As", "Ga", "Ga", "Ga", "Ga", "Ga", "Ga", "As", "As", "As", "As", "As", "As", "In", "In", "In", "In", "In", "In", "As", "As", "As", "As", "As", "As", "Ga", "Ga", "Ga", "Ga", "Ga", "Ga", "As", "As", "As", "As", "As", "As", "In", "In", "In", "In", "In", "In", "As", "As", "As", "As", "As", "As", "Ga", "Ga", "Ga", "Ga", "Ga", "Ga", "O", "As", "As", "As", "As", "As", "As", "O", "In", "In", "In", "In", "In", "In", "O", "O", "O", "O", "O", "O", "O", "O", "O", "O", "O", "O", "O", "O", "O", "Co", "Co", "Co", "Co", "Co", "Co", "Co", "Co", "Co", "Co", "Co", "Co", "Co", "Co", "Co", "O", "O", "O", "O", "O", "O", "O", "O", "O", "O", "O", "O", "O", "O", "O", "Pd", "Pd", "Pd", "Pd", "Pd", "Pd", "Pd", "Pd", "Pd", "Pd", "Pd", "Pd", "Pd", "Pd", "Pd", "O", "O", "O", "O", "O", "O", "O", "O", "O", "O", "O", "O", "O", "O", "O", "Co", "Co", "Co", "Co", "Co", "Co", "Co", "Co", "Co", "Co", "Co", "Co", "Co", "Co", "Co", "O", "O", "O", "O", "O", "O", "O", "O", "O", "O", "O", "O", "O", "O", "O", "Pd", "Pd", "Pd", "Pd", "Pd", "Pd", "Pd", "Pd", "Pd", "Pd", "Pd", "Pd", "Pd", "Pd", "Pd"], "cartesian_positions_angstrom": [[-4.694, -10.06, -14.109], [-7.482, -0.108, -14.098], [-3.351, -7.571, -14.058], [-10.254, -10.063, -14.065], [-3.348, -2.612, -14.05], [-1.961, -0.072, -14.087], [-8.868, -7.58, -14.05], [-6.113, -7.541, -14.056], [-10.266, -5.053, -14.02], [-7.519, -10.078, -14.075], [-8.869, -2.612, -14.06], [-6.102, -2.6, -14.066], [-4.706, -0.106, -14.061], [-4.711, -5.083, -14.014], [-7.517, -5.084, -14.015], [-6.104, -9.218, -13.19], [-10.265, -6.719, -13.159], [-4.706, -11.714, -13.165], [-7.497, -1.741, -13.134], [-1.951, -1.726, -13.158], [-10.256, -11.72, -13.141], [-11.652, -9.221, -13.121], [-3.35, -4.222, -13.046], [-8.87, -9.226, -13.096], [-4.714, -1.748, -13.108], [-4.722, -6.733, -13.078], [-7.504, -6.735, -13.075], [-7.497, -11.719, -13.097], [-6.111, -4.226, -13.093], [-8.88, -4.224, -13.047], [-4.736, -8.412, -12.167], [-8.883, -0.877, -12.192], [-3.3, -5.894, -12.098], [-11.612, -10.864, -12.148], [-7.465, -8.407, -12.15], [-6.069, -10.854, -12.154], [-8.926, -5.895, -12.092], [-8.932, -10.855, -12.108], [-6.11, -0.935, -12.109], [-6.117, -5.859, -12.084], [-1.968, -3.33, -12.062], [-4.783, -3.352, -12.071], [-7.444, -3.351, -12.089], [-3.309, -0.918, -12.138], [-10.27, -8.402, -11.982], [-10.34, -10.193, -10.515], [-2.172, -2.194, -10.28], [-10.294, -6.397, -10.438], [-6.067, -8.802, -10.405], [-6.213, -2.38, -10.492], [-5.774, -11.968, -10.313], [-6.168, -6.153, -9.994], [-7.14, -10.447, -9.606], [-8.26, -2.172, -8.771], [-4.068, -10.323, -8.805], [-8.37, -6.173, -8.62], [-4.252, -2.145, -8.704], [-3.971, -6.14, -8.636], [-8.563, -10.372, -8.573], [-8.331, -8.261, -7.238], [-8.284, -4.1, -7.257], [-4.144, -8.275, -7.328], [-4.094, -4.115, -7.233], [-4.222, -0.062, -7.269], [0.024, -0.02, -7.4], [-10.41, -8.308, -5.913], [-2.035, -4.132, -5.894], [-6.216, -8.308, -5.954], [-6.198, -4.167, -5.919], [-6.278, -0.013, -5.928], [-2.07, 0.002, -6.001], [-10.385, -10.385, -4.323], [-2.077, -6.231, -4.323], [-6.231, -10.385, -4.323], [-6.231, -6.231, -4.323], [-6.231, -2.077, -4.323], [-2.077, -2.077, -4.323], [-8.308, -10.385, -2.726], [-8.308, -6.231, -2.726], [-4.154, -10.385, -2.726], [-4.154, -6.231, -2.726], [-4.154, -2.077, -2.726], [-8.308, -2.077, -2.726], [-8.308, -8.308, -1.363], [-8.308, -4.154, -1.363], [-4.154, -8.308, -1.363], [-4.154, -4.154, -1.363], [-4.154, 0.0, -1.363], [0.0, 0.0, -1.363], [-10.385, -8.308, 0.0], [-2.077, -4.154, 0.0], [-6.231, -8.308, 0.0], [-6.231, -4.154, 0.0], [-6.231, 0.0, 0.0], [-2.077, 0.0, 0.0], [-10.385, -10.385, 1.597], [-2.077, -6.231, 1.597], [-6.231, -10.385, 1.597], [-6.231, -6.231, 1.597], [-6.231, -2.077, 1.597], [-2.077, -2.077, 1.597], [-8.308, -10.385, 3.195], [-8.308, -6.231, 3.195], [-4.154, -10.385, 3.195], [-4.154, -6.231, 3.195], [-4.154, -2.077, 3.195], [-8.308, -2.077, 3.195], [-8.308, -8.308, 4.557], [-8.308, -4.154, 4.557], [-4.154, -8.308, 4.557], [-4.154, -4.154, 4.557], [-4.154, 0.0, 4.557], [0.0, 0.0, 4.557], [-10.387, -8.329, 5.913], [-2.088, -4.171, 5.927], [-6.229, -8.31, 5.949], [-6.221, -4.164, 5.916], [-6.228, 0.003, 5.933], [-2.079, 0.016, 5.946], [-6.24, -2.09, 7.49], [-10.365, -6.267, 7.497], [-2.148, -2.084, 7.496], [-6.198, -6.216, 7.526], [-10.374, -10.382, 7.522], [-6.215, -10.376, 7.565], [-8.349, -2.222, 9.048], [-8.292, -6.267, 9.101], [-4.106, -6.218, 9.133], [-4.113, -10.415, 9.157], [-4.211, -2.005, 9.163], [-8.318, -10.339, 9.186], [-0.173, -0.17, 10.319], [-4.027, -4.107, 10.443], [-8.506, -4.244, 10.488], [-4.034, -8.295, 10.498], [-8.132, -8.265, 10.541], [-8.493, -12.378, 10.557], [-7.304, -4.745, 11.791], [-10.211, -8.004, 11.874], [-6.306, -12.374, 11.808], [-6.578, -0.173, 11.853], [-2.124, -3.852, 11.98], [-5.983, -8.42, 11.986], [-5.664, -4.261, 12.242], [-11.399, -11.197, 12.716], [-5.245, -10.58, 13.425], [-1.993, -5.906, 13.554], [-5.451, -6.501, 13.66], [-10.237, -9.734, 13.723], [-2.193, -1.656, 13.693], [-6.317, -2.162, 13.713], [-3.551, -5.624, 15.21], [-0.835, -0.606, 15.235], [-3.602, -10.484, 15.225], [-3.518, -0.632, 15.268], [-9.137, -5.591, 15.285], [-7.674, -3.018, 15.295], [-4.964, -7.979, 15.304], [-9.131, -10.526, 15.288], [-6.3, -10.542, 15.28], [-2.181, -3.019, 15.318], [-10.488, -8.065, 15.31], [-6.331, -5.589, 15.338], [-6.329, -0.637, 15.31], [-7.718, -8.029, 15.343], [-4.971, -3.017, 15.348], [-7.724, -4.708, 16.264], [-11.88, -12.195, 16.231], [-9.101, -12.209, 16.249], [-7.721, -9.674, 16.256], [-6.331, -12.193, 16.27], [-4.952, -4.705, 16.287], [-3.569, -7.204, 16.3], [-9.098, -7.218, 16.296], [-2.186, -4.712, 16.299], [-0.781, -2.206, 16.301], [-3.57, -2.211, 16.327], [-6.36, -7.206, 16.344], [-4.957, -9.669, 16.301], [-10.505, -9.689, 16.371], [-6.332, -2.213, 16.396], [-9.1, -3.863, 17.228], [-7.722, -11.345, 17.198], [-10.499, -11.374, 17.213], [-4.938, -11.327, 17.206], [-2.189, -6.346, 17.246], [-4.932, -6.339, 17.255], [-3.569, -3.868, 17.249], [-7.749, -6.337, 17.254], [-6.339, -3.9, 17.259], [-2.168, -1.362, 17.248], [-9.092, -8.861, 17.252], [-6.35, -8.867, 17.248], [-7.738, -1.332, 17.255], [-3.585, -8.828, 17.27], [-4.93, -1.341, 17.271], [-4.944, -6.355, 19.252], [-7.731, -6.354, 19.251], [-6.342, -8.864, 19.242], [-2.184, -6.355, 19.247], [-9.099, -8.86, 19.245], [-7.72, -11.354, 19.209], [-3.573, -8.846, 19.256], [-10.492, -11.366, 19.223], [-4.941, -1.368, 19.257], [-4.944, -11.345, 19.217], [-7.727, -1.364, 19.248], [-6.335, -3.892, 19.257], [-2.175, -1.377, 19.243], [-9.101, -3.872, 19.24], [-3.567, -3.875, 19.25], [-4.954, -6.367, 21.251], [-7.723, -6.365, 21.248], [-6.337, -8.857, 21.235], [-2.185, -6.367, 21.247], [-9.11, -8.858, 21.235], [-7.723, -11.357, 21.214], [-3.568, -8.86, 21.245], [-10.494, -11.359, 21.223], [-4.955, -1.394, 21.245], [-4.951, -11.357, 21.219], [-7.721, -1.394, 21.241], [-6.337, -3.88, 21.254], [-2.183, -1.392, 21.235], [-9.107, -3.879, 21.244], [-3.57, -3.88, 21.25], [-3.57, -5.522, 22.211], [-6.34, -5.522, 22.211], [-4.955, -8.015, 22.2], [-9.11, -5.521, 22.208], [-7.724, -8.013, 22.193], [-6.339, -10.508, 22.176], [-10.494, -8.014, 22.199], [-9.109, -10.509, 22.177], [-3.569, -0.538, 22.185], [-3.57, -10.51, 22.186], [-6.34, -0.54, 22.193], [-4.954, -3.032, 22.208], [-0.8, -0.539, 22.186], [-7.724, -3.032, 22.204], [-2.185, -3.031, 22.202], [-2.184, -4.672, 23.172], [-4.954, -4.675, 23.174], [-3.57, -7.169, 23.161], [-7.726, -4.673, 23.172], [-6.34, -7.17, 23.157], [-4.956, -9.664, 23.145], [-9.108, -7.168, 23.158], [-7.724, -9.663, 23.129], [-6.338, -12.149, 23.13], [-10.491, -9.663, 23.143], [-9.106, -12.149, 23.136], [-3.568, -2.176, 23.155], [-11.879, -12.152, 23.145], [-6.34, -2.179, 23.16], [-0.801, -2.178, 23.153], [-6.347, -7.174, 25.15], [-9.111, -7.158, 25.15], [-7.712, -9.664, 25.115], [-3.564, -7.178, 25.156], [-10.502, -9.674, 25.136], [-9.111, -12.15, 25.126], [-4.952, -9.67, 25.14], [-11.87, -12.164, 25.144], [-6.345, -2.201, 25.157], [-6.335, -12.165, 25.121], [-0.798, -2.196, 25.147], [-7.72, -4.684, 25.177], [-3.565, -2.2, 25.15], [-2.196, -4.682, 25.176], [-4.956, -4.672, 25.173]]}, "structure_relaxed_in_r2scan": {"lattice_angstrom": [[-8.308, 0.0, 0.0], [-4.154, -12.462, 0.0], [-2.993, 0.398, 41.245]], "species": ["O", "O", "O", "O", "O", "O", "O", "O", "O", "O", "O", "O", "O", "O", "O", "Co", "Co", "Co", "Co", "Co", "Co", "Co", "Co", "Co", "Co", "Co", "Co", "Co", "Co", "Co", "O", "O", "O", "O", "O", "O", "O", "O", "O", "O", "O", "O", "O", "O", "O", "In", "In", "In", "In", "In", "In", "In", "O", "As", "As", "As", "As", "As", "As", "Ga", "Ga", "Ga", "Ga", "Ga", "Ga", "As", "As", "As", "As", "As", "As", "In", "In", "In", "In", "In", "In", "As", "As", "As", "As", "As", "As", "Ga", "Ga", "Ga", "Ga", "Ga", "Ga", "As", "As", "As", "As", "As", "As", "In", "In", "In", "In", "In", "In", "As", "As", "As", "As", "As", "As", "Ga", "Ga", "Ga", "Ga", "Ga", "Ga", "As", "As", "As", "As", "As", "As", "In", "In", "In", "In", "In", "In", "As", "As", "As", "As", "As", "As", "Ga", "Ga", "Ga", "Ga", "Ga", "Ga", "O", "As", "As", "As", "As", "As", "As", "O", "In", "In", "In", "In", "In", "In", "O", "O", "O", "O", "O", "O", "O", "O", "O", "O", "O", "O", "O", "O", "O", "Co", "Co", "Co", "Co", "Co", "Co", "Co", "Co", "Co", "Co", "Co", "Co", "Co", "Co", "Co", "O", "O", "O", "O", "O", "O", "O", "O", "O", "O", "O", "O", "O", "O", "O", "Pd", "Pd", "Pd", "Pd", "Pd", "Pd", "Pd", "Pd", "Pd", "Pd", "Pd", "Pd", "Pd", "Pd", "Pd", "O", "O", "O", "O", "O", "O", "O", "O", "O", "O", "O", "O", "O", "O", "O", "Co", "Co", "Co", "Co", "Co", "Co", "Co", "Co", "Co", "Co", "Co", "Co", "Co", "Co", "Co", "O", "O", "O", "O", "O", "O", "O", "O", "O", "O", "O", "O", "O", "O", "O", "Pd", "Pd", "Pd", "Pd", "Pd", "Pd", "Pd", "Pd", "Pd", "Pd", "Pd", "Pd", "Pd", "Pd", "Pd"], "cartesian_positions_angstrom": [[-4.705, -10.067, -14.108], [-7.491, -0.113, -14.107], [-3.357, -7.576, -14.065], [-10.261, -10.067, -14.077], [-3.356, -2.621, -14.064], [-1.967, -0.082, -14.094], [-8.873, -7.584, -14.057], [-6.117, -7.544, -14.06], [-10.27, -5.058, -14.031], [-7.525, -10.08, -14.079], [-8.876, -2.622, -14.074], [-6.106, -2.608, -14.085], [-4.716, -0.108, -14.076], [-4.712, -5.09, -14.027], [-7.524, -5.088, -14.028], [-6.112, -9.226, -13.177], [-10.27, -6.724, -13.157], [-4.715, -11.729, -13.159], [-7.504, -1.746, -13.15], [-1.958, -1.734, -13.161], [-10.264, -11.724, -13.149], [-11.66, -9.226, -13.128], [-3.355, -4.226, -13.052], [-8.875, -9.23, -13.099], [-4.719, -1.75, -13.123], [-4.726, -6.74, -13.078], [-7.508, -6.743, -13.075], [-7.505, -11.728, -13.107], [-6.115, -4.228, -13.103], [-8.882, -4.229, -13.052], [-4.738, -8.419, -12.151], [-8.883, -0.905, -12.186], [-3.303, -5.9, -12.084], [-11.615, -10.871, -12.148], [-7.476, -8.411, -12.134], [-6.081, -10.866, -12.15], [-8.933, -5.899, -12.078], [-8.948, -10.863, -12.105], [-6.119, -0.943, -12.11], [-6.12, -5.86, -12.081], [-1.97, -3.338, -12.056], [-4.794, -3.353, -12.069], [-7.442, -3.354, -12.085], [-3.324, -0.93, -12.142], [-10.276, -8.415, -11.958], [-10.367, -10.186, -10.526], [-2.102, -2.179, -10.262], [-10.296, -6.389, -10.436], [-6.07, -8.757, -10.358], [-6.201, -2.383, -10.504], [-5.89, -11.948, -10.269], [-6.159, -6.105, -9.974], [-7.203, -10.388, -9.644], [-8.23, -2.202, -8.747], [-4.099, -10.325, -8.804], [-8.376, -6.151, -8.614], [-4.226, -2.164, -8.716], [-3.955, -6.136, -8.622], [-8.595, -10.359, -8.57], [-8.326, -8.246, -7.24], [-8.278, -4.105, -7.238], [-4.124, -8.296, -7.339], [-4.092, -4.113, -7.235], [-4.207, -0.082, -7.297], [0.04, -0.019, -7.422], [-10.401, -8.296, -5.899], [-2.036, -4.128, -5.878], [-6.207, -8.305, -5.948], [-6.192, -4.176, -5.898], [-6.265, -0.017, -5.927], [-2.062, -0.001, -5.999], [-10.385, -10.385, -4.323], [-2.077, -6.231, -4.323], [-6.231, -10.385, -4.323], [-6.231, -6.231, -4.323], [-6.231, -2.077, -4.323], [-2.077, -2.077, -4.323], [-8.308, -10.385, -2.726], [-8.308, -6.231, -2.726], [-4.154, -10.385, -2.726], [-4.154, -6.231, -2.726], [-4.154, -2.077, -2.726], [-8.308, -2.077, -2.726], [-8.308, -8.308, -1.363], [-8.308, -4.154, -1.363], [-4.154, -8.308, -1.363], [-4.154, -4.154, -1.363], [-4.154, 0.0, -1.363], [0.0, 0.0, -1.363], [-10.385, -8.308, 0.0], [-2.077, -4.154, 0.0], [-6.231, -8.308, 0.0], [-6.231, -4.154, 0.0], [-6.231, 0.0, 0.0], [-2.077, 0.0, 0.0], [-10.385, -10.385, 1.597], [-2.077, -6.231, 1.597], [-6.231, -10.385, 1.597], [-6.231, -6.231, 1.597], [-6.231, -2.077, 1.597], [-2.077, -2.077, 1.597], [-8.308, -10.385, 3.195], [-8.308, -6.231, 3.195], [-4.154, -10.385, 3.195], [-4.154, -6.231, 3.195], [-4.154, -2.077, 3.195], [-8.308, -2.077, 3.195], [-8.308, -8.308, 4.557], [-8.308, -4.154, 4.557], [-4.154, -8.308, 4.557], [-4.154, -4.154, 4.557], [-4.154, 0.0, 4.557], [0.0, 0.0, 4.557], [-10.388, -8.33, 5.906], [-2.087, -4.165, 5.915], [-6.23, -8.31, 5.943], [-6.224, -4.159, 5.91], [-6.23, 0.005, 5.928], [-2.077, 0.017, 5.94], [-6.235, -2.088, 7.497], [-10.366, -6.263, 7.488], [-2.146, -2.084, 7.501], [-6.197, -6.213, 7.526], [-10.374, -10.382, 7.53], [-6.216, -10.376, 7.571], [-8.344, -2.22, 9.047], [-8.296, -6.244, 9.087], [-4.103, -6.218, 9.115], [-4.116, -10.413, 9.156], [-4.205, -2.008, 9.152], [-8.318, -10.326, 9.18], [-0.164, -0.163, 10.329], [-4.052, -4.108, 10.436], [-8.521, -4.234, 10.503], [-4.049, -8.29, 10.5], [-8.118, -8.242, 10.536], [-8.483, -12.374, 10.56], [-7.313, -4.743, 11.797], [-10.223, -7.985, 11.849], [-6.303, -12.354, 11.796], [-6.561, -0.167, 11.875], [-2.142, -3.837, 11.968], [-6.005, -8.425, 11.97], [-5.662, -4.274, 12.246], [-11.375, -11.161, 12.693], [-5.203, -10.58, 13.425], [-1.984, -5.893, 13.54], [-5.45, -6.529, 13.664], [-10.237, -9.704, 13.723], [-2.197, -1.638, 13.688], [-6.322, -2.175, 13.726], [-3.552, -5.644, 15.167], [-0.837, -0.613, 15.214], [-3.602, -10.49, 15.213], [-3.521, -0.642, 15.242], [-9.136, -5.594, 15.269], [-7.677, -3.019, 15.278], [-4.96, -7.982, 15.286], [-9.126, -10.523, 15.266], [-6.295, -10.546, 15.261], [-2.183, -3.018, 15.298], [-10.485, -8.064, 15.29], [-6.331, -5.594, 15.319], [-6.331, -0.641, 15.297], [-7.717, -8.03, 15.325], [-4.972, -3.015, 15.322], [-7.722, -4.708, 16.255], [-11.88, -12.199, 16.23], [-9.099, -12.21, 16.24], [-7.715, -9.671, 16.252], [-6.331, -12.196, 16.26], [-4.949, -4.705, 16.276], [-3.566, -7.208, 16.292], [-9.094, -7.222, 16.295], [-2.188, -4.715, 16.287], [-0.783, -2.208, 16.296], [-3.57, -2.213, 16.319], [-6.358, -7.21, 16.339], [-4.954, -9.676, 16.296], [-10.5, -9.692, 16.363], [-6.331, -2.215, 16.389], [-9.101, -3.869, 17.224], [-7.723, -11.348, 17.195], [-10.498, -11.377, 17.211], [-4.939, -11.335, 17.205], [-2.188, -6.347, 17.24], [-4.93, -6.337, 17.247], [-3.57, -3.872, 17.239], [-7.745, -6.337, 17.252], [-6.336, -3.903, 17.254], [-2.17, -1.367, 17.246], [-9.089, -8.864, 17.256], [-6.344, -8.869, 17.249], [-7.738, -1.339, 17.254], [-3.582, -8.834, 17.268], [-4.931, -1.344, 17.268], [-4.942, -6.352, 19.256], [-7.732, -6.353, 19.258], [-6.342, -8.862, 19.251], [-2.187, -6.354, 19.252], [-9.1, -8.859, 19.255], [-7.722, -11.353, 19.218], [-3.573, -8.846, 19.264], [-10.494, -11.365, 19.233], [-4.942, -1.365, 19.263], [-4.946, -11.343, 19.227], [-7.73, -1.364, 19.257], [-6.336, -3.892, 19.262], [-2.177, -1.377, 19.248], [-9.102, -3.873, 19.245], [-3.569, -3.875, 19.253], [-4.953, -6.367, 21.257], [-7.722, -6.366, 21.257], [-6.337, -8.856, 21.246], [-2.184, -6.367, 21.255], [-9.109, -8.857, 21.248], [-7.722, -11.356, 21.226], [-3.567, -8.859, 21.254], [-10.493, -11.357, 21.236], [-4.954, -1.392, 21.253], [-4.951, -11.354, 21.232], [-7.72, -1.392, 21.25], [-6.337, -3.88, 21.261], [-2.183, -1.391, 21.244], [-9.106, -3.879, 21.252], [-3.569, -3.879, 21.256], [-3.568, -5.522, 22.22], [-6.338, -5.522, 22.222], [-4.953, -8.014, 22.213], [-9.107, -5.521, 22.219], [-7.722, -8.013, 22.209], [-6.337, -10.508, 22.193], [-10.491, -8.013, 22.213], [-9.106, -10.509, 22.195], [-3.567, -0.538, 22.198], [-3.568, -10.509, 22.201], [-6.338, -0.539, 22.206], [-4.952, -3.032, 22.218], [-0.798, -0.539, 22.199], [-7.722, -3.032, 22.216], [-2.183, -3.031, 22.212], [-2.183, -4.674, 23.184], [-4.952, -4.676, 23.185], [-3.568, -7.169, 23.178], [-7.724, -4.675, 23.186], [-6.338, -7.17, 23.174], [-4.954, -9.665, 23.162], [-9.106, -7.168, 23.175], [-7.722, -9.664, 23.152], [-6.337, -12.152, 23.149], [-10.489, -9.664, 23.163], [-9.104, -12.152, 23.154], [-3.566, -2.179, 23.17], [-11.878, -12.153, 23.16], [-6.338, -2.181, 23.175], [-0.8, -2.18, 23.167], [-6.345, -7.174, 25.172], [-9.109, -7.156, 25.176], [-7.711, -9.664, 25.145], [-3.562, -7.178, 25.178], [-10.501, -9.672, 25.162], [-9.108, -12.15, 25.152], [-4.95, -9.669, 25.162], [-11.87, -12.162, 25.162], [-6.344, -2.204, 25.175], [-6.336, -12.166, 25.144], [-0.796, -2.199, 25.166], [-7.716, -4.685, 25.196], [-3.563, -2.205, 25.169], [-2.195, -4.684, 25.195], [-4.953, -4.672, 25.192]]}}, {"contact_face": "(0001)", "contact_strains_percent": [4.0, 0.0], "area_angstrom2": 86.3, "formula": "As40Co36Ga20In25O74Pd24", "electron_barrier_eV": -0.47, "hole_barrier_eV": 0.99, "interface_energy_J_per_m2": -1.54, "depth_of_the_deepest_atom_whose_bonding_differs_from_the_bulks_angstrom": 4.7, "k_mesh": [6, 2, 1], "largest_force_eV_per_angstrom": 0.102, "relaxation_settled": true, "thickest_mixed_layer_angstrom": 1.8, "contact_atoms": 134, "contact_atoms_over_3.6_angstrom_from_the_semiconductors": 84, "structure_from_the_learned_potential": {"lattice_angstrom": [[4.154, 4.154, 0.0], [-12.462, 8.308, 0.0], [5.892, -2.711, 40.889]], "species": ["O", "O", "O", "O", "O", "O", "O", "O", "O", "O", "O", "O", "Co", "Co", "Co", "Co", "Co", "Co", "Co", "Co", "Co", "Co", "Co", "Co", "O", "O", "O", "O", "O", "O", "O", "O", "O", "O", "O", "O", "In", "In", "In", "In", "In", "O", "As", "As", "As", "As", "As", "Ga", "Ga", "Ga", "Ga", "Ga", "As", "As", "As", "As", "As", "In", "In", "In", "In", "In", "As", "As", "As", "As", "As", "Ga", "Ga", "Ga", "Ga", "Ga", "As", "As", "As", "As", "As", "In", "In", "In", "In", "In", "As", "As", "As", "As", "As", "Ga", "Ga", "Ga", "Ga", "Ga", "As", "As", "As", "As", "As", "In", "In", "In", "In", "In", "As", "As", "As", "As", "As", "Ga", "Ga", "Ga", "Ga", "Ga", "As", "O", "As", "As", "As", "As", "In", "In", "In", "In", "In", "O", "O", "O", "O", "O", "O", "O", "O", "O", "O", "O", "O", "Co", "Co", "Co", "Co", "Co", "Co", "Co", "Co", "Co", "Co", "Co", "Co", "O", "O", "O", "O", "O", "O", "O", "O", "O", "O", "O", "O", "Pd", "Pd", "Pd", "Pd", "Pd", "Pd", "Pd", "Pd", "Pd", "Pd", "Pd", "Pd", "O", "O", "O", "O", "O", "O", "O", "O", "O", "O", "O", "O", "Co", "Co", "Co", "Co", "Co", "Co", "Co", "Co", "Co", "Co", "Co", "Co", "O", "O", "O", "O", "O", "O", "O", "O", "O", "O", "O", "O", "Pd", "Pd", "Pd", "Pd", "Pd", "Pd", "Pd", "Pd", "Pd", "Pd", "Pd", "Pd"], "cartesian_positions_angstrom": [[1.35, 2.271, -13.924], [-7.648, 7.145, -13.932], [-10.441, 7.795, -13.912], [-2.822, 8.485, -13.936], [0.636, 5.062, -13.913], [3.431, 4.346, -13.902], [-4.835, 6.417, -13.912], [-5.574, 9.149, -13.884], [-1.432, 2.963, -13.89], [-4.191, 3.673, -13.893], [-2.11, 5.703, -13.887], [-8.319, 9.887, -13.873], [-6.488, 5.947, -13.076], [-9.239, 6.626, -13.022], [1.814, 3.879, -13.013], [-9.939, 9.394, -13.002], [-1.649, 7.343, -13.002], [-0.253, 1.797, -12.992], [-3.049, 2.492, -12.997], [-7.867, 11.49, -12.954], [-0.935, 4.564, -12.952], [-4.391, 8.027, -12.95], [-3.724, 5.262, -12.95], [-7.179, 8.7, -12.93], [-3.882, 9.656, -12.046], [-9.546, 11.019, -12.013], [-6.659, 10.359, -12.01], [2.286, 5.496, -12.013], [-8.847, 8.184, -12.011], [0.257, 3.377, -12.006], [-0.527, 6.169, -11.991], [-3.195, 6.853, -12.002], [-6.013, 7.503, -12.004], [-11.503, 8.972, -11.968], [-5.369, 4.817, -12.005], [-2.479, 4.122, -11.812], [1.469, 2.257, -10.505], [-2.096, 5.983, -10.375], [-6.264, 6.107, -10.389], [-10.02, 7.216, -10.274], [-2.255, 2.434, -10.253], [-9.532, 9.438, -9.508], [-8.214, 6.272, -8.642], [-8.078, 10.226, -8.735], [-4.177, 6.175, -8.757], [-0.117, 6.266, -8.661], [-0.216, 2.18, -8.603], [-8.135, 8.293, -7.179], [-4.208, 4.198, -7.28], [-4.128, 8.261, -7.364], [-0.074, -0.096, -7.374], [-0.03, 4.222, -7.232], [-10.373, 8.305, -5.998], [-6.254, 4.155, -5.937], [-6.101, 8.298, -5.878], [2.062, 4.155, -5.93], [-2.122, 4.166, -5.924], [-6.231, 10.385, -4.323], [-2.077, 6.231, -4.323], [-6.231, 6.231, -4.323], [-10.385, 10.385, -4.323], [-2.077, 2.077, -4.323], [-8.308, 6.231, -2.726], [0.0, 6.231, -2.726], [-4.154, 6.231, -2.726], [-8.308, 10.385, -2.726], [0.0, 2.077, -2.726], [-8.308, 8.308, -1.363], [-4.154, 4.154, -1.363], [-4.154, 8.308, -1.363], [0.0, 0.0, -1.363], [0.0, 4.154, -1.363], [-10.385, 8.308, 0.0], [-6.231, 4.154, 0.0], [-6.231, 8.308, 0.0], [2.077, 4.154, 0.0], [-2.077, 4.154, 0.0], [-6.231, 10.385, 1.597], [-2.077, 6.231, 1.597], [-6.231, 6.231, 1.597], [-10.385, 10.385, 1.597], [-2.077, 2.077, 1.597], [-8.308, 6.231, 3.195], [0.0, 6.231, 3.195], [-4.154, 6.231, 3.195], [-8.308, 10.385, 3.195], [0.0, 2.077, 3.195], [-8.308, 8.308, 4.557], [-4.154, 4.154, 4.557], [-4.154, 8.308, 4.557], [0.0, 0.0, 4.557], [0.0, 4.154, 4.557], [-10.377, 8.291, 5.922], [-6.242, 4.15, 5.938], [-6.23, 8.287, 5.94], [2.078, 4.167, 5.926], [-2.077, 4.162, 5.922], [-10.359, 10.383, 7.479], [-2.065, 2.098, 7.51], [-6.19, 10.372, 7.516], [-2.109, 6.222, 7.526], [-6.266, 6.213, 7.548], [-0.008, 6.284, 9.095], [0.042, 2.05, 9.099], [-8.286, 10.385, 9.095], [-4.189, 6.203, 9.161], [-8.325, 6.216, 9.199], [0.124, 4.182, 10.325], [-12.37, 8.277, 10.465], [-8.324, 8.353, 10.492], [-4.378, 4.158, 10.541], [-4.289, 8.249, 10.539], [2.175, 4.199, 11.816], [-3.166, 3.919, 11.915], [-10.359, 8.397, 11.919], [-2.272, 8.201, 11.956], [-6.331, 8.404, 11.954], [-1.426, 4.118, 12.197], [-6.615, 6.23, 13.394], [2.127, 2.23, 13.514], [-1.389, 1.871, 13.589], [-6.07, 10.54, 13.594], [-1.541, 6.278, 13.672], [0.538, 2.138, 15.086], [-8.466, 6.922, 15.11], [-9.194, 9.801, 15.15], [2.604, 4.226, 15.17], [-0.2, 4.964, 15.229], [-11.22, 7.606, 15.216], [-6.377, 9.107, 15.228], [-2.887, 5.628, 15.244], [-5.027, 3.45, 15.25], [-5.712, 6.292, 15.241], [-3.603, 8.374, 15.272], [-2.255, 2.786, 15.285], [-8.002, 8.591, 16.128], [0.988, 3.759, 16.151], [-8.691, 11.351, 16.166], [-4.535, 5.118, 16.179], [-5.217, 7.912, 16.179], [-10.766, 9.255, 16.168], [-1.762, 4.436, 16.214], [-7.318, 5.798, 16.218], [0.296, 6.493, 16.236], [-2.478, 7.215, 16.248], [-1.079, 1.637, 16.263], [-5.925, 10.648, 16.268], [2.146, 2.575, 17.076], [-6.862, 7.453, 17.093], [-9.589, 8.13, 17.098], [-4.096, 6.721, 17.12], [-7.557, 10.173, 17.113], [0.115, 0.467, 17.111], [-0.586, 3.257, 17.12], [-3.377, 3.966, 17.131], [-6.126, 4.671, 17.139], [1.478, 5.313, 17.139], [-4.749, 9.479, 17.144], [-1.3, 6.021, 17.16], [-3.382, 3.963, 19.126], [-0.601, 3.263, 19.119], [-1.303, 6.024, 19.144], [1.471, 5.325, 19.131], [0.099, 0.478, 19.114], [-9.6, 8.122, 19.106], [-6.856, 7.439, 19.102], [2.152, 2.571, 19.095], [-7.549, 10.178, 19.114], [-4.757, 9.482, 19.132], [-6.136, 4.658, 19.132], [-4.088, 6.721, 19.122], [-3.387, 3.96, 21.125], [-0.616, 3.268, 21.114], [-1.308, 6.038, 21.134], [1.461, 5.344, 21.121], [0.079, 0.494, 21.11], [-9.615, 8.112, 21.108], [-6.847, 7.421, 21.108], [2.156, 2.572, 21.101], [-7.539, 10.19, 21.111], [-4.767, 9.497, 21.122], [-6.153, 4.649, 21.127], [-4.076, 6.729, 21.12], [-2.913, 5.564, 22.061], [-0.142, 4.869, 22.058], [-4.989, 3.486, 22.066], [-2.22, 2.792, 22.053], [0.552, 2.099, 22.044], [-9.143, 9.716, 22.047], [-6.375, 9.024, 22.05], [2.629, 4.175, 22.046], [-11.22, 7.639, 22.048], [-8.451, 6.948, 22.05], [-5.683, 6.256, 22.052], [-3.604, 8.332, 22.059], [-2.44, 7.168, 23.003], [0.335, 6.473, 22.998], [-4.517, 5.093, 22.992], [-1.746, 4.395, 22.985], [1.027, 3.699, 22.984], [-8.667, 11.319, 22.987], [-5.9, 10.629, 22.984], [-1.05, 1.626, 22.977], [-10.746, 9.244, 22.984], [-7.978, 8.552, 22.988], [-5.21, 7.86, 22.984], [-7.286, 5.785, 22.989], [0.324, 6.452, 24.998], [-1.071, 1.619, 24.966], [-1.752, 4.418, 24.972], [1.047, 3.7, 24.979], [-8.672, 11.308, 24.988], [-5.916, 10.644, 24.977], [-7.29, 5.785, 24.987], [-10.753, 9.256, 24.985], [-7.986, 8.554, 24.988], [-5.217, 7.864, 24.974], [-2.433, 7.173, 25.005], [-4.537, 5.088, 24.984]]}, "structure_relaxed_in_r2scan": {"lattice_angstrom": [[4.154, 4.154, 0.0], [-12.462, 8.308, 0.0], [5.879, -2.705, 40.899]], "species": ["O", "O", "O", "O", "O", "O", "O", "O", "O", "O", "O", "O", "Co", "Co", "Co", "Co", "Co", "Co", "Co", "Co", "Co", "Co", "Co", "Co", "O", "O", "O", "O", "O", "O", "O", "O", "O", "O", "O", "O", "In", "In", "In", "In", "In", "O", "As", "As", "As", "As", "As", "Ga", "Ga", "Ga", "Ga", "Ga", "As", "As", "As", "As", "As", "In", "In", "In", "In", "In", "As", "As", "As", "As", "As", "Ga", "Ga", "Ga", "Ga", "Ga", "As", "As", "As", "As", "As", "In", "In", "In", "In", "In", "As", "As", "As", "As", "As", "Ga", "Ga", "Ga", "Ga", "Ga", "As", "As", "As", "As", "As", "In", "In", "In", "In", "In", "As", "As", "As", "As", "As", "Ga", "Ga", "Ga", "Ga", "Ga", "As", "O", "As", "As", "As", "As", "In", "In", "In", "In", "In", "O", "O", "O", "O", "O", "O", "O", "O", "O", "O", "O", "O", "Co", "Co", "Co", "Co", "Co", "Co", "Co", "Co", "Co", "Co", "Co", "Co", "O", "O", "O", "O", "O", "O", "O", "O", "O", "O", "O", "O", "Pd", "Pd", "Pd", "Pd", "Pd", "Pd", "Pd", "Pd", "Pd", "Pd", "Pd", "Pd", "O", "O", "O", "O", "O", "O", "O", "O", "O", "O", "O", "O", "Co", "Co", "Co", "Co", "Co", "Co", "Co", "Co", "Co", "Co", "Co", "Co", "O", "O", "O", "O", "O", "O", "O", "O", "O", "O", "O", "O", "Pd", "Pd", "Pd", "Pd", "Pd", "Pd", "Pd", "Pd", "Pd", "Pd", "Pd", "Pd"], "cartesian_positions_angstrom": [[1.36, 2.272, -13.924], [-7.636, 7.15, -13.933], [-10.429, 7.799, -13.914], [-2.81, 8.491, -13.933], [0.647, 5.062, -13.919], [3.443, 4.349, -13.898], [-4.827, 6.424, -13.915], [-5.562, 9.153, -13.883], [-1.423, 2.967, -13.89], [-4.181, 3.678, -13.894], [-2.103, 5.705, -13.889], [-8.304, 9.892, -13.876], [-6.478, 5.954, -13.07], [-9.229, 6.634, -13.019], [1.822, 3.884, -13.01], [-9.929, 9.402, -12.998], [-1.639, 7.348, -12.998], [-0.244, 1.802, -12.986], [-3.043, 2.495, -12.997], [-7.855, 11.498, -12.946], [-0.923, 4.572, -12.951], [-4.377, 8.033, -12.944], [-3.716, 5.267, -12.948], [-7.167, 8.708, -12.926], [-3.866, 9.666, -12.021], [-9.54, 11.028, -11.998], [-6.647, 10.379, -11.983], [2.292, 5.502, -11.994], [-8.839, 8.192, -11.998], [0.268, 3.38, -11.99], [-0.522, 6.174, -11.979], [-3.176, 6.856, -11.983], [-6.007, 7.505, -11.979], [-11.481, 8.976, -11.936], [-5.365, 4.821, -11.986], [-2.457, 4.139, -11.771], [1.469, 2.281, -10.5], [-2.098, 5.952, -10.375], [-6.286, 6.089, -10.402], [-9.982, 7.287, -10.311], [-2.257, 2.462, -10.252], [-9.558, 9.427, -9.484], [-8.244, 6.253, -8.636], [-8.06, 10.195, -8.759], [-4.191, 6.169, -8.746], [-0.12, 6.257, -8.645], [-0.222, 2.158, -8.585], [-8.16, 8.27, -7.18], [-4.219, 4.188, -7.283], [-4.151, 8.251, -7.371], [-0.078, -0.13, -7.378], [-0.048, 4.21, -7.232], [-10.384, 8.302, -5.985], [-6.27, 4.154, -5.93], [-6.117, 8.296, -5.871], [2.049, 4.156, -5.925], [-2.137, 4.165, -5.912], [-6.231, 10.385, -4.323], [-2.077, 6.231, -4.323], [-6.231, 6.231, -4.323], [-10.385, 10.385, -4.323], [-2.077, 2.077, -4.323], [-8.308, 6.231, -2.726], [0.0, 6.231, -2.726], [-4.154, 6.231, -2.726], [-8.308, 10.385, -2.726], [0.0, 2.077, -2.726], [-8.308, 8.308, -1.363], [-4.154, 4.154, -1.363], [-4.154, 8.308, -1.363], [0.0, 0.0, -1.363], [0.0, 4.154, -1.363], [-10.385, 8.308, 0.0], [-6.231, 4.154, 0.0], [-6.231, 8.308, 0.0], [2.077, 4.154, 0.0], [-2.077, 4.154, 0.0], [-6.231, 10.385, 1.597], [-2.077, 6.231, 1.597], [-6.231, 6.231, 1.597], [-10.385, 10.385, 1.597], [-2.077, 2.077, 1.597], [-8.308, 6.231, 3.195], [0.0, 6.231, 3.195], [-4.154, 6.231, 3.195], [-8.308, 10.385, 3.195], [0.0, 2.077, 3.195], [-8.308, 8.308, 4.557], [-4.154, 4.154, 4.557], [-4.154, 8.308, 4.557], [0.0, 0.0, 4.557], [0.0, 4.154, 4.557], [-10.377, 8.291, 5.914], [-6.24, 4.15, 5.933], [-6.23, 8.286, 5.932], [2.079, 4.168, 5.916], [-2.077, 4.165, 5.912], [-10.356, 10.383, 7.481], [-2.068, 2.1, 7.507], [-6.189, 10.369, 7.524], [-2.107, 6.221, 7.532], [-6.258, 6.212, 7.557], [-0.004, 6.279, 9.09], [0.041, 2.063, 9.084], [-8.288, 10.388, 9.091], [-4.182, 6.197, 9.166], [-8.319, 6.211, 9.196], [0.12, 4.181, 10.346], [-12.371, 8.291, 10.46], [-8.316, 8.352, 10.498], [-4.398, 4.148, 10.554], [-4.285, 8.246, 10.551], [2.174, 4.199, 11.799], [-3.157, 3.882, 11.889], [-10.361, 8.388, 11.897], [-2.275, 8.212, 11.966], [-6.326, 8.394, 11.945], [-1.424, 4.104, 12.219], [-6.719, 6.236, 13.426], [2.137, 2.218, 13.502], [-1.374, 1.84, 13.611], [-6.056, 10.53, 13.598], [-1.541, 6.279, 13.687], [0.542, 2.137, 15.031], [-8.459, 6.917, 15.069], [-9.192, 9.801, 15.131], [2.603, 4.215, 15.147], [-0.2, 4.974, 15.21], [-11.222, 7.597, 15.189], [-6.379, 9.104, 15.212], [-2.886, 5.627, 15.228], [-5.027, 3.444, 15.238], [-5.709, 6.289, 15.222], [-3.599, 8.374, 15.253], [-2.258, 2.784, 15.266], [-8.0, 8.588, 16.122], [0.985, 3.757, 16.141], [-8.69, 11.348, 16.162], [-4.534, 5.118, 16.172], [-5.214, 7.911, 16.175], [-10.767, 9.249, 16.154], [-1.762, 4.436, 16.211], [-7.317, 5.792, 16.22], [0.295, 6.491, 16.24], [-2.478, 7.213, 16.248], [-1.082, 1.632, 16.262], [-5.928, 10.642, 16.262], [2.137, 2.57, 17.069], [-6.863, 7.45, 17.092], [-9.589, 8.126, 17.092], [-4.098, 6.72, 17.123], [-7.562, 10.171, 17.115], [0.115, 0.466, 17.106], [-0.587, 3.254, 17.115], [-3.377, 3.969, 17.131], [-6.127, 4.668, 17.144], [1.473, 5.308, 17.143], [-4.752, 9.481, 17.144], [-1.306, 6.02, 17.163], [-3.383, 3.968, 19.133], [-0.601, 3.262, 19.124], [-1.304, 6.023, 19.15], [1.472, 5.325, 19.137], [0.1, 0.48, 19.117], [-9.602, 8.124, 19.11], [-6.86, 7.442, 19.109], [2.146, 2.57, 19.098], [-7.552, 10.182, 19.119], [-4.756, 9.484, 19.138], [-6.136, 4.66, 19.14], [-4.091, 6.723, 19.129], [-3.388, 3.96, 21.127], [-0.617, 3.268, 21.117], [-1.308, 6.038, 21.136], [1.461, 5.344, 21.124], [0.079, 0.495, 21.109], [-9.616, 8.113, 21.108], [-6.849, 7.422, 21.111], [2.155, 2.573, 21.102], [-7.54, 10.192, 21.113], [-4.768, 9.497, 21.124], [-6.155, 4.65, 21.13], [-4.078, 6.732, 21.124], [-2.915, 5.565, 22.064], [-0.143, 4.871, 22.062], [-4.99, 3.487, 22.069], [-2.221, 2.794, 22.057], [0.55, 2.1, 22.046], [-9.144, 9.718, 22.049], [-6.376, 9.026, 22.052], [2.628, 4.176, 22.049], [-11.221, 7.641, 22.05], [-8.452, 6.95, 22.054], [-5.684, 6.258, 22.058], [-3.606, 8.334, 22.064], [-2.443, 7.17, 23.008], [0.332, 6.475, 23.005], [-4.52, 5.095, 22.998], [-1.75, 4.397, 22.991], [1.026, 3.7, 22.988], [-8.671, 11.32, 22.992], [-5.904, 10.632, 22.989], [-1.053, 1.627, 22.984], [-10.749, 9.246, 22.989], [-7.982, 8.555, 22.993], [-5.215, 7.864, 22.991], [-7.29, 5.788, 22.998], [0.324, 6.458, 25.002], [-1.072, 1.628, 24.972], [-1.755, 4.427, 24.976], [1.045, 3.706, 24.981], [-8.675, 11.315, 24.992], [-5.92, 10.653, 24.979], [-7.292, 5.792, 24.992], [-10.757, 9.263, 24.987], [-7.99, 8.56, 24.992], [-5.22, 7.873, 24.979], [-2.434, 7.181, 25.006], [-4.54, 5.096, 24.987]]}}], "notes_on_the_results": {"notes": ["at electron barriers under 0.17 eV the Fermi level is inside r²SCAN's own conduction band, whose electrons may hold the barrier up", "in all of its cells the two crystals have mixed, so the interface isn't abrupt: the barrier there is that of the mixed layer found, and not of the contact's own crystal and face, and the interface energy includes the heat of that reaction, as far as this thin cell and short search let it go", "the search could add or remove atoms at the chemical potentials given, as if from a reservoir, and the interface energy includes what that gained; had the two crystals been their only source, with pure elements left over or the alloy's proportions shifted, the same cells would give 0.53 J/m², or less if those elements reacted in turn", "along (001) this ordered alloy is a stack of pure planes, and the search tried only three of each face's four endings, so which parent compound's layer meets the contact, and a surplus of up to a plane, may come from that limit or from only a slight preference", "the calculated gap is 0.2 to 0.4 eV narrower than the measured one"]}, "run_times": ["structure search with the learned potential PET-MAD, 3 runs (219 to 271 atoms): 1,022 to 1,551 s each on 16 vCPUs (AMD EPYC).", "r²SCAN relaxation in our DFT code (271 atoms): 521 s on 60 vCPUs (AMD EPYC).", "r²SCAN single point in our DFT code (271 atoms): 1,112 s on 60 vCPUs (AMD EPYC).", "r²SCAN relaxation in our DFT code (219 atoms): 1,075 s on 16 vCPUs (Intel Xeon).", "r²SCAN single point in our DFT code (219 atoms): 480 s on 60 vCPUs (AMD EPYC)."]}